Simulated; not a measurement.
{"formula": "Zr2Fe2RhIrAl2", "space_group": "P-4m2", "property": "magnetic ground state among collinear orders", "method": {"name": "r²SCAN", "program": "dft", "known_error": "On insulators without a U in our tests, it told rightly whether a magnet has a net moment or is an antiferromagnet in 124 of 135, missed measured ordered moments by 0.4 μB on average, and gave an order to 9 of 22 that really have none. Its competing phases and elements may have used any of our builds. Put on one zero, their energies agreed within 0.13 meV per atom in nine of ten, but about one magnetic run in fifty ended in another state."}, "notes": ["The values leave out spin–orbit coupling.", "r²SCAN puts the magnetic metals Cr, Fe and Co too low in energy beside many of their compounds, so one that has been made can seem unstable, most of all where that element is among its competing phases.", "In an intermetallic compound, boride, carbide or silicide of a transition metal, the gap in r²SCAN can be too wide as well as too narrow."], "structure": {"cell": {"a": 4.364, "c": 6.172}, "sites": [["Zr", "2g", 0, 0.5, 0.2472], ["Fe", "1a", 0, 0, 0], ["Fe", "1c", 0.5, 0.5, 0.5], ["Rh", "1b", 0.5, 0.5, 0], ["Ir", "1d", 0, 0, 0.5], ["Al", "2g", 0, 0.5, 0.7482]], "relaxed_in": "r²SCAN", "starting_structure": "a calculated one from the Open Quantum Materials Database"}, "values": {"magnetic_order": "none", "kind_of_order_is_decided_in_this_method": true, "net_moment_μB_per_formula_unit": 0.0}, "ground_state": {"method": "r²SCAN", "program": "dft", "energy_above_hull_meV_per_atom": 127}, "notes_on_the_results": {"notes": ["No lower state came from starting with parallel or opposed spins."]}}